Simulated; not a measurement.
{"formula": "Sr4ZnSi3", "space_group": "Pmm2", "property": "plasma frequency and Fermi velocity", "method": {"name": "r²SCAN", "program": "The DFT code and BoltzTraP2 26.3.1", "known_error": "In our tests on 28 metals, its plasma frequencies missed the measured ones by 13% in the median and were mostly too high, most of all in the magnets Fe and FeSn, at 1.7 and 2.6 times the measured."}, "notes": ["BoltzTraP2 interpolated the bands from 1040 irreducible k-points. The sums over the Fermi surface are at 300 K, without spin–orbit coupling. The plasma frequency is Drude's, unscreened. All electrons are taken to have one mean free path λ, which isn't calculated. Correlations that make electrons heavier are left out."], "structure": {"cell": {"a": 4.201, "b": 4.71, "c": 11.644}, "sites": [["Sr", "1a", 0, 0, 0], ["Sr", "1b", 0, 0.5, 0.4901], ["Sr", "1c", 0.5, 0, 0.2736], ["Sr", "1d", 0.5, 0.5, 0.7738], ["Zn", "1a", 0, 0, 0.6842], ["Si", "1b", 0, 0.5, 0.1962], ["Si", "1c", 0.5, 0, 0.5662], ["Si", "1d", 0.5, 0.5, 0.075]], "relaxed_in": "r²SCAN", "starting_structure": "a calculated one from the Alexandria database"}, "values": {"plasma_frequency_eV": 1.84, "rms_fermi_velocity_1e5_m_per_s": 3.32, "resistivity_times_mean_free_path_1e-16_ohm_m2": 56.0, "lowest_plasma_frequency_eV": 0.41, "highest_plasma_frequency_eV": 2.38, "resistivity_times_mean_free_path_along_best_axis_1e-16_ohm_m2": 36.1, "resistivity_times_mean_free_path_along_worst_axis_1e-16_ohm_m2": 813}, "ground_state": {"method": "r²SCAN", "program": "dft", "energy_above_hull_meV_per_atom": 51, "magnetic_order": "none"}, "notes_on_the_results": {"notes": ["The plasma frequency is 2.38 eV along a, 2.08 along b and 0.41 along c, with a root mean square of 1.84. On their own k-mesh, these sums have 0.34 states per eV and atom at the Fermi level.", "The resistivity times λ is 36.1 × 10⁻¹⁶ Ω m² along a, 40.5 along b and 813 along c, with a harmonic mean of 56.0."]}, "run_times": {"this_property": ["r²SCAN single point with band energies (8 atoms, 210 k-points, bands at 72 k-points): 24 s on 4 vCPUs (AMD EPYC).", "r²SCAN single point with band energies, 6 runs (8 atoms, 210 k-points): from 9 s (bands at 320 k-points) to 21 s (bands at 1,040 k-points) on 16 vCPUs (AMD EPYC), summing to 88 s.", "BoltzTraP2, band interpolation and Boltzmann transport, 4 runs (8 atoms, 5 bands): from 3 s (72 irreducible k-points) to 6 s (1,040 irreducible k-points) on 4 vCPUs (AMD EPYC), summing to 16 s.", "Together these used 26 vCPU-minutes."]}}